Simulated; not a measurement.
{"formula": "La2NiCuCd4", "space_group": "Amm2", "property": "orbital make-up of the electronic states", "method": {"name": "r²SCAN, with Löwdin's projections of the states", "program": "our DFT code", "known_error": "In our tests on 61 crystals, our DFT code and VASP agreed within 0.05 eV on a centre and 1 point on a share nine times in ten, but another choice of orbitals often changes a share by 10 to 60% of itself, and typically moves a centre by 0.1 eV, or by 0.3 for an early metal's d and 0.7 for a metal's p."}, "notes": ["Our DFT code projects the states on free atoms' orbitals, made orthogonal by Löwdin's method, and our own script averages over energy, so counts and shares are approximate.", "A shell's centre is the mean energy of the middle 80% of its filled states, over all its element's atoms, and its marks are the means around their 10% and 90% points. Its count includes its share of the bonds, so a formally empty shell has one too.", "In our tests against measurement (in arXiv:1505.05245 and arXiv:2007.11150), r²SCAN put the d states of Zn and Cd 1.6 to 3.2 eV too high.", "Energies are from the Fermi level, and states are counted down to −12 eV, or −17 for La 5d and Cd 4d. A shell may have gaps between its marks, so its centre is a mean and needn't be a level. Weight in a distant band can pull a mark far out, and the centre too.", "Densities of states are of both spins, and are converged to about 5%, except beside narrow peaks and in dips. Those at the Fermi level are averaged over about 0.1 eV, so beside a steep edge they take in its tail.", "The rest of the states lies in shells that aren't named, such as most elements' outer s, or in no orbital, as between the atoms. Most metals' empty p shells aren't projected on, so their neighbours' counts and shares take in part of that weight.", "The d shell of La is wide enough to take in part of the neighbours' states, so its weight in the filled states and at the Fermi level can be too high.", "The f shell of La is empty in the free atom, so its count is mixed in from other states, and its weight in the filled states and at the Fermi level depends much on the projection."], "structure": {"cell": {"a": 8.025, "b": 4.431, "c": 9.91}, "sites": [["La", "2a", 0, 0, 0], ["La", "2b", 0.5, 0, 0.1146], ["Ni", "2a", 0, 0, 0.2661], ["Cu", "2b", 0.5, 0, 0.8264], ["Cd", "4c", 0.1947, 0, 0.7048], ["Cd", "4c", 0.2998, 0, 0.4041]], "relaxed_in": "r²SCAN", "starting_structure": "a calculated one from the Open Quantum Materials Database"}, "values": {"filled_shells": {"La 5d": {"electrons_per_atom": 2.8, "centre_eV": -2.14, "lower_mark_eV": -5.4, "upper_mark_eV": -0.4}, "La 4f": {"electrons_per_atom": 0.2, "centre_eV": -1.42, "lower_mark_eV": -4.4, "upper_mark_eV": -0.3}, "Ni 3d": {"electrons_per_atom": 9.0, "centre_eV": -1.63, "lower_mark_eV": -2.3, "upper_mark_eV": -1.0}, "Cu 3d": {"electrons_per_atom": 9.7, "centre_eV": -3.31, "lower_mark_eV": -3.8, "upper_mark_eV": -2.8}, "Cd 4d": {"electrons_per_atom": 9.9, "centre_eV": -9.06, "lower_mark_eV": -9.4, "upper_mark_eV": -8.7}}, "states_at_the_fermi_level_per_eV_per_atom": 0.35, "mean_states_per_eV_per_atom_in_ranges_from_the_fermi_level": {"−1.5 to 0 eV": 0.69, "−0.3 to 0 eV": 0.4, "0 to 0.3 eV": 0.36, "0 to 1.5 eV": 0.57}, "shares_at_the_fermi_level_percent": {"La 5d": 46, "Ni 3d": 11, "La 4f": 5, "Cu 3d": 1, "Cd 4d": 1, "the rest": 36}, "states_at_the_fermi_level_per_eV_per_atom_of_its_element": {"La 5d": 0.64, "La 4f": 0.077, "Ni 3d": 0.3, "Cu 3d": 0.04, "Cd 4d": 0.007}}, "ground_state": {"method": "r²SCAN", "program": "our DFT code", "energy_above_hull_meV_per_atom": 2, "magnetic_order": "none"}, "notes_on_the_results": {"notes": ["Within 1.5 eV of the Fermi level the density of states, per eV and atom and averaged over about 0.1 eV, is highest (1.31) at the lower end of that range. Within 1.5 eV of the Fermi level it is lowest (0.34) at +0.10 eV."]}, "run_times": {"this_property": ["Our DFT code, r²SCAN single point with density of states (8 atoms, 405 k-points, 2,048-point k-mesh for the density of states): 97 s on 16 vCPUs (Intel Xeon)."]}}